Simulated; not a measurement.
{"formula": "Li2CeMoF8", "space_group": "P-1", "property": "effective masses", "method": {"name": "r²SCAN+U without spin–orbit coupling or phonons, as the bare bands' conductivity masses, averaged over each edge's carriers at 300 K", "program": "The DFT code and BoltzTraP2 26.3.1"}, "notes": ["A carrier's mass is the harmonic mean over directions.", "The distance to the next band is the least at one k-point, among the states within 0.1 eV of the edge.", "The moments are held in their order, which a real crystal may have lost at 300 K. Another order, even of nearly the same energy, can halve or double a heavy mass.", "Values are capped at 50 mₑ. A heavier mass is only rough, and the interpolation's noise can make it far too light.", "These masses can depend strongly on the U, and with the same U two codes differed by a quarter in one of our tests. Real carriers in such a crystal may hop as small polarons, which are left out.", "The remaining notes are on the crystal's structure and ground state.", "The gap in r²SCAN+U may be too narrow, but a U on Mo or W can also open a gap in a crystal that is really a metal.", "r²SCAN+U can choose the wrong magnetic order, or give one to a crystal that really has none."], "caution": "Some of these results are doubtful; see the notes after them.", "values": {"electron_mass_mₑ": "over 50", "electron_masses_by_direction_mₑ": {"along c": "over 50", "normal to the ac plane": "over 50", "along a": "over 50"}, "electron_density_of_states_mass_mₑ": 38, "effective_density_of_conduction_states_at_300_K_per_cm3": 5.9e+21, "distance_to_the_next_conduction_band_of_its_spin_eV": 0.1, "hole_mass_mₑ": "over 50", "hole_masses_by_direction_mₑ": {"along b": "over 50", "normal to the ab plane": "over 50", "normal to the bc plane": "over 50"}, "hole_density_of_states_mass_mₑ": 31, "effective_density_of_valence_states_at_300_K_per_cm3": 4.4e+21, "distance_to_the_next_valence_band_of_its_spin_eV": 1.38}, "structure": {"cell": {"a": 4.154, "b": 5.002, "c": 7.409, "alpha": 83.96, "beta": 90.74, "gamma": 85.55}, "sites": [["Li", "2i", 0.4658, 0.461, 0.6944], ["Ce", "1a", 0, 0, 0], ["Mo", "1b", 0, 0, 0.5], ["F", "2i", 0.1538, 0.761, 0.7414], ["F", "2i", 0.1305, 0.7628, 0.2947], ["F", "2i", 0.355, 0.2669, 0.4877], ["F", "2i", 0.4296, 0.2567, 0.9398]], "relaxed_in": "r²SCAN+U (U = 1 eV on Ce and 2.7 eV on Mo)", "starting_structure": "a calculated one from the Alexandria database"}, "ground_state": {"method": "r²SCAN+U", "program": "dft", "energy_above_hull_meV_per_atom": 75, "magnetic_order": "antiferromagnetic"}, "notes_on_the_results": {"notes": ["Electrons: 1400 mₑ along c, 14000 normal to the ac plane and 32000 along a, with a harmonic mean of 3600. Their density-of-states mass, with all bands and valleys, is 38.1 mₑ. At the edge's own wavevector, the next band of its spin lies 0.12 eV higher. Among the states within 0.1 eV of the edge, that vertical distance falls to about 0.10 eV.", "Holes: 200 mₑ along b, 5800 normal to the ab plane and 23000 normal to the bc plane, with a harmonic mean of 570. Their density-of-states mass, with all bands and valleys, is 31.2 mₑ. At the edge's own wavevector, the next band of its spin lies 1.41 eV lower. Among the states within 0.1 eV of the edge, that vertical distance falls to about 1.38 eV.", "HSE06 puts a band edge in another valley, so the masses may differ from these.", "The gap of these bands, 2.11 eV, is well under HSE06's, 4.46, so their edges may be other states than the real ones, or have other shapes.", "The conduction band may be cerium's 4f, which r²SCAN misplaces.", "The magnetic cell is twice as large as the crystal's primitive cell. That folds the bands, so the next band can be the same one, brought from another wavevector.", "The remaining notes are on the crystal's structure and ground state.", "The crystal's relaxation moved far from the starting structure."], "on_the_method": {"known_error": "We have no test on magnets or on bands as narrow as its electrons' and holes', whose masses depend strongly on the functional and the U, and whose real carriers often hop as small polarons."}}, "run_times": {"this_property": ["r²SCAN+U single point with band energies, 4 runs (24 atoms, 144 k-points, spin-polarised): from 3.2 min (bands at 36 k-points) to 6.0 min (bands at 320 k-points) on 16 vCPUs (Intel Xeon), summing to 18 min.", "BoltzTraP2, band interpolation and Boltzmann transport (24 atoms, 8 bands, 91 irreducible k-points): 3 s on 4 vCPUs (AMD EPYC).", "Together these used 4.8 vCPU-hours."]}}